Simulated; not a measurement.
{"formula": "Ba2FeScO6", "space_group": "Fm-3m", "property": "effective masses", "method": {"name": "r²SCAN+U without spin–orbit coupling or phonons, as the bare bands' conductivity masses, averaged over each edge's carriers at 300 K", "program": "The DFT code and BoltzTraP2 26.3.1"}, "notes": ["The distance to the next band is the least at one k-point, among the states within 0.1 eV of the edge.", "The masses are averaged over magnetic domains.", "The moments are held in their order, which a real crystal may have lost at 300 K. Another order, even of nearly the same energy, can halve or double a heavy mass.", "These masses can depend strongly on the U, and with the same U two codes differed by a quarter in one of our tests. Real carriers in such a crystal may hop as small polarons, which are left out.", "The remaining notes are on the crystal's structure and ground state.", "In our tests on oxides, the gap in r²SCAN with a U missed measured ones by 0.5 eV on average, and was about as often too wide as too narrow.", "r²SCAN+U can choose the wrong magnetic order, or give one to a crystal that really has none."], "caution": "Some of these results are doubtful; see the notes after them.", "values": {"electron_mass_mₑ": 4.1, "electron_density_of_states_mass_mₑ": 17, "effective_density_of_conduction_states_at_300_K_per_cm3": 1.7e+21, "distance_to_the_next_conduction_band_of_its_spin_eV": 0.0, "hole_mass_mₑ": 2.3, "hole_density_of_states_mass_mₑ": 6.7, "effective_density_of_valence_states_at_300_K_per_cm3": 4.3e+20, "distance_to_the_next_valence_band_of_its_spin_eV": 0.0}, "structure": {"cell": {"a": 8.01}, "sites": [["Ba", "8c", 0.25, 0.25, 0.25], ["Fe", "4a", 0, 0, 0], ["Sc", "4b", 0.5, 0.5, 0.5], ["O", "24e", 0.2361, 0, 0]], "relaxed_in": "r²SCAN+U (U = 2.5 eV on Fe)", "starting_structure": "a calculated one from the Alexandria database"}, "ground_state": {"method": "r²SCAN+U", "program": "dft", "energy_above_hull_meV_per_atom": 10, "magnetic_order": "antiferromagnetic"}, "notes_on_the_results": {"notes": ["The gap of these bands, 1.10 eV, is well under HSE06's, 2.16, but HSE06 can overstate the gaps of such compounds, so either may be the nearer.", "The magnetic cell is twice as large as the crystal's primitive cell. That folds the bands, so the next band can be the same one, brought from another wavevector.", "The remaining notes are on the crystal's structure and ground state.", "In rougher runs, whose k-points may differ, another magnetic order has nearly the lowest one's energy, and a gap in r²SCAN+U that is about 0.5 eV narrower."], "on_the_method": {"known_error": "We have no test on magnets or on bands as narrow as its electrons', whose masses depend strongly on the functional and the U, and whose real carriers often hop as small polarons."}}, "run_times": {"this_property": ["r²SCAN+U single point with band energies, 6 runs (20 atoms, 256 k-points, spin-polarised): from 17 s (bands at 32 k-points) to 83 s (bands at 196 k-points) on 16 vCPUs (AMD EPYC), summing to 5.2 min.", "BoltzTraP2, band interpolation and Boltzmann transport (20 atoms, 18 bands, 614 irreducible k-points): 42 s on 4 vCPUs (AMD EPYC).", "Together these used 86 vCPU-minutes."]}}